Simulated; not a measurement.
{"formula": "CuFe2F8·2H2O", "space_group": "C2/c", "property": "infrared spectrum", "method": {"name": "r²SCAN+U (U = 2.5 eV on Fe), from the harmonic vibrations at Γ and the Born charges, with those charges from Berry phases, and with the electronic permittivity in HSE06", "program": "dft", "known_error": "In our tests of r²SCAN on 200 measured infrared and Raman lines of 41 crystals, half of the frequencies were within 1.6% and nine in ten within 7%, soft ones worst, but no intensity was compared with a measurement; none of those tests was on a magnet."}, "notes": ["In our tests HSE06's electronic permittivity was 5% below the measured one in MnO, and 7 to 25% below PBEsol+U's in four oxides.", "By symmetry, the optical modes are 23Ag + 25Bg, seen in Raman spectra alone; and 25Au + 26Bu, seen in infrared spectra alone.", "Only a few kinds of bond are examined in naming a mode's motion, so it may also stretch others.", "The lines are at their harmonic, transverse frequencies. Stability away from Γ wasn't calculated. Intensities are areas, averaged over directions and for a mole of the formula as it's written. A relative one has the largest as 100, and is null where symmetry forbids the line. Brackets give the direction of the field that is absorbed. Only the main shares of the kinetic energy are given.", "Harmonic stretches of bonds to H lie several per cent above the real ones.", "The remaining notes are on the crystal's structure and ground state.", "r²SCAN+U can choose the wrong magnetic order, or give one to a crystal that really has none."], "caution": "Some of these results are doubtful; see the notes after them.", "values": {"infrared_active_lines": 51, "strongest_line_cm-1": 3452, "its_intensity_km_per_mol": 2117, "total_intensity_km_per_mol": 10100, "highest_polar_longitudinal_frequency_cm-1": 3589, "lines": [{"frequency_cm-1": 23, "symmetry": "Bg", "relative_intensity": null, "raman_active": true, "kinetic_energy": "F 61%, O 36%"}, {"frequency_cm-1": 41, "symmetry": "Au (∥ b)", "relative_intensity": 0, "raman_active": false, "kinetic_energy": "F 58%, Cu 34%"}, {"frequency_cm-1": 48, "symmetry": "Ag", "relative_intensity": null, "raman_active": true, "kinetic_energy": "F 46%, Fe 31%, O 22%"}, {"frequency_cm-1": 50, "symmetry": "Bu (⊥ b)", "relative_intensity": 0, "raman_active": false, "kinetic_energy": "Cu 46%, O 32%, F 19%"}, {"frequency_cm-1": 52, "symmetry": "Bg", "relative_intensity": null, "raman_active": true, "kinetic_energy": "F 52%, Fe 47%"}, {"frequency_cm-1": 62, "symmetry": "Ag", "relative_intensity": null, "raman_active": true, "kinetic_energy": "O 70%, F 19%", "motion": "shifts H₂O groups"}, {"frequency_cm-1": 67, "symmetry": "Au (∥ b)", "relative_intensity": 0, "raman_active": false, "kinetic_energy": "O 50%, Cu 22%, F 21%"}, {"frequency_cm-1": 74, "symmetry": "Bg", "relative_intensity": null, "raman_active": true, "kinetic_energy": "O 66%, F 29%", "motion": "shifts H₂O groups"}, {"frequency_cm-1": 81, "symmetry": "Au (∥ b)", "relative_intensity": 0, "raman_active": false, "kinetic_energy": "Cu 47%, O 29%, F 21%"}, {"frequency_cm-1": 84, "symmetry": "Bu (⊥ b)", "relative_intensity": 0, "raman_active": false, "kinetic_energy": "F 55%, Cu 28%"}, {"frequency_cm-1": 90, "symmetry": "Ag", "relative_intensity": null, "raman_active": true, "kinetic_energy": "F 79%, Fe 18%"}, {"frequency_cm-1": 94, "symmetry": "Bg", "relative_intensity": null, "raman_active": true, "kinetic_energy": "F 64%, Fe 35%"}, {"frequency_cm-1": 101, "symmetry": "Bu (⊥ b)", "relative_intensity": 0, "raman_active": false, "kinetic_energy": "F 47%, Cu 23%, O 21%"}, {"frequency_cm-1": 113, "symmetry": "Bu (⊥ b)", "relative_intensity": 0, "raman_active": false, "kinetic_energy": "O 41%, F 33%, Cu 18%"}, {"frequency_cm-1": 124, "symmetry": "Au (∥ b)", "relative_intensity": 0, "raman_active": false, "kinetic_energy": "F 58%, O 16%"}, {"frequency_cm-1": 132, "symmetry": "Ag", "relative_intensity": null, "raman_active": true, "kinetic_energy": "F 69%, O 21%"}, {"frequency_cm-1": 133, "symmetry": "Bu (⊥ b)", "relative_intensity": 3, "raman_active": false, "kinetic_energy": "F 58%, Cu 27%"}, {"frequency_cm-1": 148, "symmetry": "Au (∥ b)", "relative_intensity": 2, "raman_active": false, "kinetic_energy": "Cu 50%, F 24%, O 22%"}, {"frequency_cm-1": 154, "symmetry": "Bu (⊥ b)", "relative_intensity": 3, "raman_active": false, "kinetic_energy": "F 75%"}, {"frequency_cm-1": 157, "symmetry": "Bg", "relative_intensity": null, "raman_active": true, "kinetic_energy": "F 95%"}, {"frequency_cm-1": 161, "symmetry": "Au (∥ b)", "relative_intensity": 0, "raman_active": false, "kinetic_energy": "F 60%, Fe 34%"}, {"frequency_cm-1": 164, "symmetry": "Bg", "relative_intensity": null, "raman_active": true, "kinetic_energy": "F 92%"}, {"frequency_cm-1": 164, "symmetry": "Bu (⊥ b)", "relative_intensity": 2, "raman_active": false, "kinetic_energy": "F 84%"}, {"frequency_cm-1": 167, "symmetry": "Ag", "relative_intensity": null, "raman_active": true, "kinetic_energy": "F 79%, Fe 17%"}, {"frequency_cm-1": 169, "symmetry": "Ag", "relative_intensity": null, "raman_active": true, "kinetic_energy": "F 84%"}, {"frequency_cm-1": 172, "symmetry": "Au (∥ b)", "relative_intensity": 0, "raman_active": false, "kinetic_energy": "F 81%"}, {"frequency_cm-1": 179, "symmetry": "Bg", "relative_intensity": null, "raman_active": true, "kinetic_energy": "F 83%"}, {"frequency_cm-1": 180, "symmetry": "Au (∥ b)", "relative_intensity": 4, "raman_active": false, "kinetic_energy": "F 57%, Fe 32%"}, {"frequency_cm-1": 191, "symmetry": "Ag", "relative_intensity": null, "raman_active": true, "kinetic_energy": "F 81%, Fe 16%"}, {"frequency_cm-1": 193, "symmetry": "Bu (⊥ b)", "relative_intensity": 2, "raman_active": false, "kinetic_energy": "F 79%"}, {"frequency_cm-1": 205, "symmetry": "Ag", "relative_intensity": null, "raman_active": true, "kinetic_energy": "F 72%, Fe 19%"}, {"frequency_cm-1": 205, "symmetry": "Bg", "relative_intensity": null, "raman_active": true, "kinetic_energy": "F 68%, Fe 21%"}, {"frequency_cm-1": 214, "symmetry": "Au (∥ b)", "relative_intensity": 4, "raman_active": false, "kinetic_energy": "F 75%"}, {"frequency_cm-1": 220, "symmetry": "Bu (⊥ b)", "relative_intensity": 24, "raman_active": false, "kinetic_energy": "F 65%, Fe 22%"}, {"frequency_cm-1": 221, "symmetry": "Ag", "relative_intensity": null, "raman_active": true, "kinetic_energy": "F 77%, Fe 22%"}, {"frequency_cm-1": 223, "symmetry": "Au (∥ b)", "relative_intensity": 3, "raman_active": false, "kinetic_energy": "F 81%"}, {"frequency_cm-1": 228, "symmetry": "Bg", "relative_intensity": null, "raman_active": true, "kinetic_energy": "F 53%, O 35%"}, {"frequency_cm-1": 239, "symmetry": "Au (∥ b)", "relative_intensity": 0, "raman_active": false, "kinetic_energy": "F 80%"}, {"frequency_cm-1": 245, "symmetry": "Bu (⊥ b)", "relative_intensity": 3, "raman_active": false, "kinetic_energy": "F 69%, O 16%"}, {"frequency_cm-1": 247, "symmetry": "Bg", "relative_intensity": null, "raman_active": true, "kinetic_energy": "F 94%"}, {"frequency_cm-1": 254, "symmetry": "Ag", "relative_intensity": null, "raman_active": true, "kinetic_energy": "O 51%, F 38%", "motion": "shifts H₂O groups"}, {"frequency_cm-1": 260, "symmetry": "Bu (⊥ b)", "relative_intensity": 2, "raman_active": false, "kinetic_energy": "F 92%"}, {"frequency_cm-1": 270, "symmetry": "Bg", "relative_intensity": null, "raman_active": true, "kinetic_energy": "F 72%, O 21%"}, {"frequency_cm-1": 271, "symmetry": "Au (∥ b)", "relative_intensity": 6, "raman_active": false, "kinetic_energy": "O 54%, F 35%", "motion": "shifts H₂O groups"}, {"frequency_cm-1": 285, "symmetry": "Ag", "relative_intensity": null, "raman_active": true, "kinetic_energy": "F 83%"}, {"frequency_cm-1": 294, "symmetry": "Bg", "relative_intensity": null, "raman_active": true, "kinetic_energy": "F 75%, Fe 25%"}, {"frequency_cm-1": 296, "symmetry": "Bu (⊥ b)", "relative_intensity": 0, "raman_active": false, "kinetic_energy": "O 47%, F 32%"}, {"frequency_cm-1": 303, "symmetry": "Ag", "relative_intensity": null, "raman_active": true, "kinetic_energy": "F 99%"}, {"frequency_cm-1": 303, "symmetry": "Au (∥ b)", "relative_intensity": 0, "raman_active": false, "kinetic_energy": "F 99%"}, {"frequency_cm-1": 327, "symmetry": "Bu (⊥ b)", "relative_intensity": 3, "raman_active": false, "kinetic_energy": "F 58%, Cu 27%"}, {"frequency_cm-1": 354, "symmetry": "Au (∥ b)", "relative_intensity": 1, "raman_active": false, "kinetic_energy": "F 49%, Cu 30%"}, {"frequency_cm-1": 370, "symmetry": "Bu (⊥ b)", "relative_intensity": 3, "raman_active": false, "kinetic_energy": "Fe 86%", "motion": "stretches Fe–F"}, {"frequency_cm-1": 372, "symmetry": "Bg", "relative_intensity": null, "raman_active": true, "kinetic_energy": "Fe 82%, F 18%", "motion": "stretches Fe–F"}, {"frequency_cm-1": 375, "symmetry": "Au (∥ b)", "relative_intensity": 2, "raman_active": false, "kinetic_energy": "Fe 87%", "motion": "stretches Fe–F"}, {"frequency_cm-1": 376, "symmetry": "Ag", "relative_intensity": null, "raman_active": true, "kinetic_energy": "Fe 88%", "motion": "stretches Fe–F"}, {"frequency_cm-1": 402, "symmetry": "Bg", "relative_intensity": null, "raman_active": true, "kinetic_energy": "F 55%, O 35%"}, {"frequency_cm-1": 433, "symmetry": "Ag", "relative_intensity": null, "raman_active": true, "kinetic_energy": "O 71%", "motion": "shifts H₂O groups"}, {"frequency_cm-1": 445, "symmetry": "Bu (⊥ b)", "relative_intensity": 19, "raman_active": false, "kinetic_energy": "F 64%, Fe 29%", "motion": "stretches Fe–F"}, {"frequency_cm-1": 447, "symmetry": "Au (∥ b)", "relative_intensity": 3, "raman_active": false, "kinetic_energy": "F 59%, Fe 24%, H 16%", "motion": "stretches Fe–F"}, {"frequency_cm-1": 448, "symmetry": "Bg", "relative_intensity": null, "raman_active": true, "kinetic_energy": "F 99%", "motion": "stretches Fe–F"}, {"frequency_cm-1": 448, "symmetry": "Bu (⊥ b)", "relative_intensity": 0, "raman_active": false, "kinetic_energy": "F 98%", "motion": "stretches Fe–F"}, {"frequency_cm-1": 460, "symmetry": "Ag", "relative_intensity": null, "raman_active": true, "kinetic_energy": "F 70%, Fe 25%", "motion": "stretches Fe–F"}, {"frequency_cm-1": 461, "symmetry": "Bg", "relative_intensity": null, "raman_active": true, "kinetic_energy": "O 47%, F 36%"}, {"frequency_cm-1": 505, "symmetry": "Bu (⊥ b)", "relative_intensity": 8, "raman_active": false, "kinetic_energy": "O 36%, F 24%, Cu 19%"}, {"frequency_cm-1": 506, "symmetry": "Au (∥ b)", "relative_intensity": 3, "raman_active": false, "kinetic_energy": "O 51%, Cu 24%, H 22%", "motion": "shifts H₂O groups"}, {"frequency_cm-1": 507, "symmetry": "Bu (⊥ b)", "relative_intensity": 22, "raman_active": false, "kinetic_energy": "F 59%, Cu 16%, O 15%", "motion": "stretches Fe–F and Cu–F"}, {"frequency_cm-1": 513, "symmetry": "Ag", "relative_intensity": null, "raman_active": true, "kinetic_energy": "F 79%", "motion": "stretches Fe–F"}, {"frequency_cm-1": 513, "symmetry": "Au (∥ b)", "relative_intensity": 45, "raman_active": false, "kinetic_energy": "F 82%", "motion": "stretches Fe–F"}, {"frequency_cm-1": 518, "symmetry": "Bg", "relative_intensity": null, "raman_active": true, "kinetic_energy": "F 54%, H 35%", "motion": "stretches Fe–F"}, {"frequency_cm-1": 520, "symmetry": "Bu (⊥ b)", "relative_intensity": 37, "raman_active": false, "kinetic_energy": "F 84%", "motion": "stretches Fe–F"}, {"frequency_cm-1": 523, "symmetry": "Ag", "relative_intensity": null, "raman_active": true, "kinetic_energy": "H 64%, F 30%", "motion": "turns H₂O groups"}, {"frequency_cm-1": 523, "symmetry": "Bg", "relative_intensity": null, "raman_active": true, "kinetic_energy": "H 61%, F 33%", "motion": "turns H₂O groups"}, {"frequency_cm-1": 533, "symmetry": "Ag", "relative_intensity": null, "raman_active": true, "kinetic_energy": "F 60%, H 30%"}, {"frequency_cm-1": 538, "symmetry": "Au (∥ b)", "relative_intensity": 3, "raman_active": false, "kinetic_energy": "F 58%, H 27%", "motion": "stretches Fe–F and Cu–F"}, {"frequency_cm-1": 540, "symmetry": "Bu (⊥ b)", "relative_intensity": 0, "raman_active": false, "kinetic_energy": "H 82%", "motion": "turns H₂O groups"}, {"frequency_cm-1": 547, "symmetry": "Au (∥ b)", "relative_intensity": 0, "raman_active": false, "kinetic_energy": "H 72%", "motion": "turns H₂O groups"}, {"frequency_cm-1": 571, "symmetry": "Bu (⊥ b)", "relative_intensity": 16, "raman_active": false, "kinetic_energy": "H 88%", "motion": "turns H₂O groups"}, {"frequency_cm-1": 573, "symmetry": "Bg", "relative_intensity": null, "raman_active": true, "kinetic_energy": "F 49%, H 26%, Fe 22%", "motion": "stretches Fe–F"}, {"frequency_cm-1": 626, "symmetry": "Bg", "relative_intensity": null, "raman_active": true, "kinetic_energy": "F 97%", "motion": "stretches Fe–F"}, {"frequency_cm-1": 628, "symmetry": "Bu (⊥ b)", "relative_intensity": 0, "raman_active": false, "kinetic_energy": "F 98%", "motion": "stretches Fe–F"}, {"frequency_cm-1": 631, "symmetry": "Au (∥ b)", "relative_intensity": 5, "raman_active": false, "kinetic_energy": "H 66%, F 28%", "motion": "turns H₂O groups"}, {"frequency_cm-1": 649, "symmetry": "Ag", "relative_intensity": null, "raman_active": true, "kinetic_energy": "H 89%", "motion": "turns H₂O groups"}, {"frequency_cm-1": 661, "symmetry": "Bg", "relative_intensity": null, "raman_active": true, "kinetic_energy": "H 71%, F 22%", "motion": "turns H₂O groups"}, {"frequency_cm-1": 756, "symmetry": "Bg", "relative_intensity": null, "raman_active": true, "kinetic_energy": "H 94%", "motion": "turns H₂O groups"}, {"frequency_cm-1": 756, "symmetry": "Ag", "relative_intensity": null, "raman_active": true, "kinetic_energy": "H 94%", "motion": "turns H₂O groups"}, {"frequency_cm-1": 806, "symmetry": "Bu (⊥ b)", "relative_intensity": 2, "raman_active": false, "kinetic_energy": "H 90%", "motion": "turns H₂O groups"}, {"frequency_cm-1": 812, "symmetry": "Au (∥ b)", "relative_intensity": 0, "raman_active": false, "kinetic_energy": "H 89%", "motion": "turns H₂O groups"}, {"frequency_cm-1": 1625, "symmetry": "Bu (⊥ b)", "relative_intensity": 12, "raman_active": false, "kinetic_energy": "H 92%", "motion": "bends H₂O groups"}, {"frequency_cm-1": 1626, "symmetry": "Au (∥ b)", "relative_intensity": 0, "raman_active": false, "kinetic_energy": "H 92%", "motion": "bends H₂O groups"}, {"frequency_cm-1": 1687, "symmetry": "Bg", "relative_intensity": null, "raman_active": true, "kinetic_energy": "H 93%", "motion": "bends H₂O groups"}, {"frequency_cm-1": 1688, "symmetry": "Ag", "relative_intensity": null, "raman_active": true, "kinetic_energy": "H 93%", "motion": "bends H₂O groups"}, {"frequency_cm-1": 3452, "symmetry": "Bu (⊥ b)", "relative_intensity": 100, "raman_active": false, "kinetic_energy": "H 96%", "motion": "stretches O–H symmetrically"}, {"frequency_cm-1": 3452, "symmetry": "Au (∥ b)", "relative_intensity": 2, "raman_active": false, "kinetic_energy": "H 96%", "motion": "stretches O–H symmetrically"}, {"frequency_cm-1": 3481, "symmetry": "Ag", "relative_intensity": null, "raman_active": true, "kinetic_energy": "H 95%", "motion": "stretches O–H"}, {"frequency_cm-1": 3483, "symmetry": "Bg", "relative_intensity": null, "raman_active": true, "kinetic_energy": "H 94%", "motion": "stretches O–H"}, {"frequency_cm-1": 3502, "symmetry": "Ag", "relative_intensity": null, "raman_active": true, "kinetic_energy": "H 93%", "motion": "stretches O–H"}, {"frequency_cm-1": 3503, "symmetry": "Bg", "relative_intensity": null, "raman_active": true, "kinetic_energy": "H 93%", "motion": "stretches O–H"}, {"frequency_cm-1": 3550, "symmetry": "Bu (⊥ b)", "relative_intensity": 76, "raman_active": false, "kinetic_energy": "H 92%", "motion": "stretches O–H antisymmetrically"}, {"frequency_cm-1": 3571, "symmetry": "Au (∥ b)", "relative_intensity": 52, "raman_active": false, "kinetic_energy": "H 92%", "motion": "stretches O–H antisymmetrically"}]}, "structure": {"cell": {"a": 7.521, "b": 7.523, "c": 13.001, "beta": 90.26}, "sites": [["Cu", "4c", 0.25, 0.25, 0], ["Fe", "8f", 0.2497, 0.0578, 0.2529], ["O", "8f", 0.0041, 0.2646, 0.4914], ["H", "8f", 0.0782, 0.1753, 0.4578], ["H", "8f", 0.0788, 0.3373, 0.5364], ["F", "4e", 0, 0.1175, 0.25], ["F", "4e", 0, 0.5026, 0.25], ["F", "8f", 0.1923, 0.1909, 0.7417], ["F", "8f", 0.2499, 0.4255, 0.8956], ["F", "8f", 0.246, 0.0495, 0.4]], "relaxed_in": "r²SCAN+U (U = 2.5 eV on Fe)", "starting_structure": "a measured one from the Crystallography Open Database"}, "ground_state": {"method": "r²SCAN+U", "program": "dft", "energy_above_hull_meV_per_atom": 0, "magnetic_order": "antiferromagnetic"}, "notes_on_the_results": {"notes": ["The Born charges, as means over directions and each element's atoms, are 1.95 for Cu, 3.69 for Fe, −0.95 for O, 0.59 for H and −1.22 for F. A line's dipole needn't follow from the mean Born charges, since their principal values run from −1.19 to −0.68 for O, from 0.25 to 1.12 for H and from −2.45 to −0.61 for F.", "The lowest vibration at Γ, at 23 cm⁻¹, is too near zero to tell whether the crystal would distort.", "The remaining notes are on the crystal's structure and ground state.", "The crystal has moments on Cu, which has no U, and in our tests on such compounds the gap in r²SCAN+U was typically a third of HSE06's."]}, "run_times": {"this_property": ["r²SCAN+U finite-difference Γ-point phonons with their ground state (34 atoms, 48 k-points, spin-polarised): 27 min on 16 vCPUs (AMD EPYC).", "r²SCAN+U single point with Berry-phase polarisation, 52 runs (34 atoms, 108 k-points, spin-polarised): 33 to 94 s each on 16 vCPUs, summing to 51 min.", "HSE06 single point (34 atoms, 16 k-points, spin-polarised): 59 s on 16 vCPUs (AMD EPYC).", "HSE06 DFPT permittivity and Born charges with their ground state (34 atoms, 16 k-points, further k-points of its own for the field's response, spin-polarised): 14 min on 32 vCPUs (AMD EPYC).", "Together these used 29 vCPU-hours."]}}